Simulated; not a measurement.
{"formula": "CrW3S8", "space_group": "P-6m2", "property": "core-level shift in X-ray photoemission", "of": {"line": "S 2p", "reference": "2H-TaS₂, in space group 194"}, "method": {"name": "r²SCAN without spin–orbit coupling, with a core electron taken out of one atom in a supercell of 96 atoms, and the valence electrons relaxed (ΔSCF). Our own script subtracts the reference crystal's result", "program": "VASP 6.6.1", "known_error": "Our only tests on magnets were ten lines of Fe, Co, Ni, NiO, Co₃Sn₂S₂, CuBi₂O₄ and VN (to which r²SCAN gives moments), of which divalent Cu's lay 1.5 eV below the measured one, and the others from 0.7 below to 0.4 above, while in ionic oxides without moments most lines were about 1 eV too high."}, "notes": ["The spins were started in the crystal's antiferromagnetic order. The reference, 2H-TaS₂, is calculated with no moments allowed, so any shift includes what the moments themselves do.", "The sites of S are numbered as the structure lists them, and a value without a site is the mean over its atoms.", "A positive shift is a higher binding energy than the reference's. The initial-state part is from the level's depth in the ground state, and the screening part is positive where the hole is screened less well than in the reference. Satellites, vibrations and surfaces are left out.", "The level's depth is from the crystal's own cell, and the screening part from two runs of the supercell with the same settings, with the hole and without. There the hole's atom is a species of its own, and the others may have softer PAW files.", "The reference was calculated at its measured structure.", "The remaining notes are on the crystal's structure and ground state.", "r²SCAN+rVV10 can give a metal moments that are too large, or that the real one lacks, and can choose the wrong order."], "caution": "Some of these results are doubtful; see the notes after them.", "structure": {"cell": {"a": 3.165, "c": 24.793}, "sites": [["Cr", "1a", 0, 0, 0], ["W", "1d", "1/3", "2/3", 0.5], ["W", "2g", 0, 0, 0.2488], ["S", "2g", 0, 0, 0.437], ["S", "2h", "1/3", "2/3", 0.0582], ["S", "2i", "2/3", "1/3", 0.1857], ["S", "2i", "2/3", "1/3", 0.3118]], "relaxed_in": "r²SCAN+rVV10", "starting_structure": "a calculated one, made by putting other elements into a structure from the Materials Project or the Crystallography Open Database and relaxing it with the learned potential PET-OMat"}, "values": {"binding_energy_from_the_fermi_level_eV": 161.74, "binding_energy_shift_eV": 0.93, "initial_state_part_eV": 0.71, "screening_part_eV": 0.22, "binding_energy_from_the_fermi_level_by_site_eV": {"S1": 161.96, "S2": 161.13, "S3": 161.91, "S4": 161.94}, "binding_energy_shift_by_site_eV": {"S1": 1.15, "S2": 0.32, "S3": 1.1, "S4": 1.13}, "initial_state_part_by_site_eV": {"S1": 0.81, "S2": 0.57, "S3": 0.72, "S4": 0.75}, "screening_part_by_site_eV": {"S1": 0.34, "S2": -0.25, "S3": 0.38, "S4": 0.39}, "counted_from": "the Fermi level", "reference_counted_from": "the Fermi level"}, "ground_state": {"method": "r²SCAN+rVV10", "program": "our DFT code", "energy_above_hull_meV_per_atom": 48, "magnetic_order": "antiferromagnetic"}, "notes_on_the_results": {"notes": ["The crystal has too few states at the Fermi level to take the hole's electron, so the supercell is left charged, with no correction for that. The energies may be too low by 0.1 to 0.3 eV.", "The remaining notes are on the crystal's structure and ground state.", "A non-collinear magnetic order, of which none was calculated, is likely to be lower.", "In its magnetic order, a distortion shifts atoms by up to 0.01 Å, which is averaged out in the structure that is given.", "The ground state's bands, in r²SCAN+rVV10, touch or overlap only slightly, and that functional can close a real gap."]}, "run_times": {"this_property": ["VASP, r²SCAN ground state with its core levels, 2 runs: 26 s (6 atoms, 900 k-points) and 98 min (48 atoms, 96 k-points, spin-polarised) on 16 vCPUs.", "VASP, r²SCAN ΔSCF core-level binding energy from a ground state and a core-hole run, 9 runs: from 13 min (54 atoms, 48 k-points) to 8.9 h (96 atoms, 16 k-points, spin-polarised) on 16 vCPUs, summing to 35 h.", "Together these used 585 vCPU-hours.", "Its runs, timed or not, include those on its reference."]}}